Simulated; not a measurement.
{"formula": "Sr2NiMoO6", "space_group": "P2_1/c", "property": "band gap", "method": {"name": "HSE06, without phonons or spin–orbit coupling", "program": "dft", "known_error": "In our tests on 44 magnetic insulators of 3d metals, HSE06 missed the measured gap, mostly an edge of absorption, by 0.7 eV on average, and was usually too wide."}, "notes": ["Whether the gap is direct is judged in the zone of the magnetic cell, which is twice as large as the crystal's primitive cell and folds its bands.", "Excitations within a partly filled d shell can absorb light far below this gap.", "The remaining notes are on the crystal's structure and ground state.", "r²SCAN+U can choose the wrong magnetic order, or give one to a crystal that really has none."], "structure": {"cell": {"a": 5.588, "b": 5.557, "c": 9.639, "beta": 125.39}, "sites": [["Sr", "4e", 0.2515, 0.0105, 0.7495], ["Ni", "2a", 0, 0, 0], ["Mo", "2d", 0.5, 0, 0.5], ["O", "4e", 0.2125, 0.0032, 0.2589], ["O", "4e", 0.2683, 0.7265, 0.024], ["O", "4e", 0.299, 0.2426, 0.024]], "relaxed_in": "r²SCAN+U (U = 2.4 eV on Ni and 2.7 eV on Mo)", "starting_structure": "a calculated one from the Alexandria database"}, "values": {"band_gap_eV": 3.51, "gap_type": "direct", "least_direct_gap_eV": 3.51, "sizes_of_the_largest_moments_within_atomic_spheres_μB": {"Ni": 1.72}}, "measured": ["Measured on Sr2NiMoO6 (I4/m): band gap 2.1 eV (nanostructure, optical absorption).", "Measured on Sr2NiMoO6 (I4/m): ordered moment 1.88 μB (for Ni, 20 K, neutron powder diffraction)."], "ground_state": {"method": "r²SCAN+U", "program": "dft", "energy_above_hull_meV_per_atom": 0, "band_gap_eV": 2.65, "magnetic_order": "antiferromagnetic"}, "run_times": {"this_property": ["HSE06 single point with band energies (40 atoms, 18 k-points, bands at 6 k-points, spin-polarised): 88 s on 32 vCPUs (AMD EPYC)."]}}